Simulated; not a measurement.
{"formula": "Cu2CdSiSe2S2", "space_group": "C2", "property": "barrier to an ion's migration", "of": {"ion": "Cu", "charge": 1, "mechanism": "vacancy", "path": "the easiest"}, "method": {"name": "HSE06 in a supercell, on paths from nudged elastic bands in the learned potential PET-MAD", "program": "The DFT code, with UPET 0.3.1 and ASE 3.30 for the paths", "known_error": "In our tests on 21 barriers of charged defects in insulators, nearly all of them vacancies, HSE06 missed the measured one by 0.16 eV on average and was too low in 17, where r²SCAN missed by 0.13 eV."}, "notes": ["The barrier is the least energy, above the lowest form of one isolated vacancy, at which the hops that were found join into an endless path. The energy to make the vacancy, its binding to other defects, and zero-point motion are left out.", "The supercell has 48 atoms and repeats every 10.3 Å, with the crystal's lattice held. The vacancy is made by removing Cu⁺, against a uniform background charge, so no polaron goes with it. The lattice is r²SCAN's, and HSE06's own could give another barrier. The potential has no notion of charge, so its own energies may be those of another charge.", "The potential's own figures and the size corrections come from structures that the learned potential PET-MAD relaxed and DFT didn't. The potential was trained on r²SCAN, and has no notion of charge.", "Each energy has its own size correction, for the strain between the defect and its periodic copies, which the potential finds in a cell of 288 atoms.", "HSE06 samples the supercell's whole zone with one special k-point.", "The limiting hop is that of DFT's path, and needn't be the one that sets the potential's own barrier.", "The search follows a limited number of forms and hops, and can miss a lower path.", "Fixed settings of the search for hops, unless a run says otherwise: BFGS relaxes the defect's forms to 0.015 eV/Å or for 150 steps, whichever comes first. Each hop is first relaxed halfway along, in up to 5 of the roomiest ways past the atoms in between. Only hops that may bear on a barrier, and a few more, get a band, by one of those ways. Another way gets one only if its middle lies below that band's top, so a lower way can be missed. A band starts with 5 to 9 images between its ends, and has springs of 1 eV/Å² and the improved tangent. FIRE moves it to 0.3 eV/Å or for 25 steps, and then, with its top image climbing and looser limits for the others, to 0.04 eV/Å or for 80 steps. A band that passes a resting place is split there. A top image that hasn't settled is then moved on its own, by BFGS. A hop is given up if its ends relax to other places, if over 0.12 eV/Å is left on its top image, or if an atom jumps over 2.2 Å between images. In a larger cell BFGS relaxes each form and saddle to 0.01 eV/Å or for 110 steps, with a saddle kept from moving along its unstable mode, or along its band if none is found. It counts as lost there if its fastest atom's distance to one of its 4 nearest neighbours changes by over 0.3 Å. Any band still running 120 minutes into the search is stopped, and so is any relaxation at 180 minutes.", "Fixed settings of the denser bands in PET-MAD: up to 12 hops that still have no saddle, and may decide the easiest path or the barrier that was asked for, get such bands from two starts, and keep the lower. Those have 7 to 35 images between their ends, whatever number the run has set, and springs of 5 eV/Å². FIRE moves them whole for up to 250 steps, and only then do their top images climb, by BFGS. They are given up 220 minutes into the search, and in this potential the search's other two limits on time are 180 minutes longer than usual.", "Fixed settings of DFT's correction of a hop: it takes up to 10 quasi-Newton steps, which start from the potential's force constants and move no atom over 0.2 Å. They end once the next is predicted to change the energy by under 0.02 eV, or 0.06 after the last that is allowed, and that change is added. A saddle whose first forces reach 0.15 eV/Å (rms) is also tested by a step off it, if any step is left. HSE06 takes its own such steps after the semilocal functional's, from that one's geometry and force constants wherever it has settled the cell.", "The remaining notes are on the crystal's structure and ground state.", "r²SCAN puts Cu's and Ag's filled d levels too high, so such a compound's gap is typically 0.6 to 1.1 eV too narrow, and can close."], "structure": {"cell": {"a": 11.878, "b": 5.59, "c": 5.598, "beta": 117.18}, "sites": [["Cu", "4c", 0.2504, 0, 0.2791], ["Cd", "2a", 0, 0.4972, 0], ["Si", "2b", 0, 0.018, 0.5], ["Se", "4c", 0.1342, 0.7866, 0.8546], ["S", "4c", 0.1269, 0.2277, 0.4059]], "relaxed_in": "r²SCAN", "starting_structure": "a calculated one from the Open Quantum Materials Database"}, "values": {"barrier_eV": 0.85, "path_crosses_the_crystal": "along b", "hops_calculated_in_DFT": [{"between": "two Cu sites", "length_Å": 3.73, "direction": "in the bc plane", "saddle_above_the_lowest_form_eV": 0.85}, {"between": "two Cu sites", "length_Å": 5.28, "direction": "in the ac plane", "saddle_above_the_lowest_form_eV": 0.89}, {"between": "two Cu sites", "length_Å": 5.31, "direction": "in the ac plane", "saddle_above_the_lowest_form_eV": 0.9}], "neighbours_of_the_moving_ion": {"at_the_limiting_saddle": "2 S at 2.18 to 2.51 Å and 1 Se at 2.39 Å", "nearest_other_atom_there": "Si at 2.80 Å", "nearest_S_there_had_they_not_moved": "1.90 to 2.60 Å", "nearest_S_when_it_is_on_its_lattice_site": "2 at 2.28 Å"}, "size_correction_in_the_barrier_eV": -0.04, "by_the_learned_potential_alone": {"barrier_eV": 0.84, "energies_along_the_limiting_hop_without_size_correction_eV": [0.0, 0.09, 0.3, 0.73, 0.89, 0.78, 0.5, 0.17, 0.0], "limiting_hop_bows_by_Å": 0.7}}, "ground_state": {"method": "r²SCAN", "program": "dft", "energy_above_hull_meV_per_atom": 12, "magnetic_order": "none"}, "notes_on_the_results": {"notes": ["For comparison, r²SCAN by the DFT code puts the limiting saddle 0.86 eV above the same form of the vacancy, with the same correction for the cell's size, where HSE06 has 0.85. r²SCAN's forces were already small for the vacancy and the saddle, which it left as the potential had relaxed them.", "On the vacancy as the potential had relaxed it, HSE06 found forces of 0.21 eV/Å (rms), and took 1 step, which moved atoms by up to 0.04 Å. On the saddle as the potential had relaxed it, HSE06 found forces of 0.21 eV/Å (rms), and took 1 step, which moved atoms by up to 0.09 Å.", "Of 6 candidate hops, the potential has a finished band for 5. With no correction for the cell's size, it has the limiting hop's top at 0.89 eV. The lowest hops that this calculation left to the potential are one of 4.19 Å in the bc plane, with its top at 1.14 eV; one of 5.59 Å along b, at 1.37 eV. Those with no finished band include one of 5.60 Å along c, whose roughly relaxed middle lies at 1.45 eV.", "HSE06's barrier was sought only for the easiest path. In the semilocal functional, the easiest path takes 0.86 eV, and joining hops into one network in all three directions takes 0.91 eV, by a calculation that rests partly on structures which only the potential relaxed.", "In the supercell the potential has 0.90 eV for the saddle that limits its own easiest path, and on the same structures, with no atom moved, a second potential, PET-OMat, has 0.91 eV."]}, "run_times": {"this_property": ["HSE06 single point, 12 runs: from 15 s (8 atoms, 32 k-points) to 46 s (47 atoms, 1 k-point, charged cell) on 16 vCPUs (AMD EPYC), summing to 7.6 min.", "r²SCAN single point, 7 runs: from 10 s (8 atoms, 32 k-points) to 29 s (47 atoms, 1 k-point, charged cell) on 4 vCPUs (AMD EPYC), summing to 2.5 min.", "The learned potential PET-MAD, relaxations and nudged elastic bands for a vacancy's hops, then single points of the smaller cell in PET-OMat (47 atoms, at least 5 paths, minima and saddles relaxed again with 287 atoms): 3.8 min on 16 vCPUs (AMD EPYC).", "The learned potential PET-MAD, finite-difference Hessian to precondition DFT's steps, 4 runs (47 atoms): 21 to 33 s each on 4 vCPUs (AMD EPYC), summing to 1.9 min.", "Together these used 3.3 vCPU-hours."]}}